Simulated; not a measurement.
{"formula": "Ba4AuN", "space_group": "Cmcm", "property": "Bader charges", "method": {"name": "r²SCAN, with Bader's analysis of the density", "program": "our DFT code", "known_error": "In our tests on over 100 crystals, our DFT code's and VASP's mean charges of an element differed by 0.01 e in the median, and by about 0.3 e at most, in perchlorates, where our DFT code's match a calculation with all the electrons."}, "notes": ["Sites are numbered by element in the order of the structure's list, and are given only where an element's atoms differ by 0.05 e or more.", "A Bader charge is not an oxidation state: in a salt it's usually smaller, and in an alloy it also counts how the atoms share the space.", "Our own script averages the atoms' charges, and gives any maximum of the density on a bond between two like atoms of a non-metal or metalloid to those atoms.", "Electrons between the atoms, as in an electride, count as an atom's unless the density has a maximum there.", "The values leave out spin–orbit coupling."], "values": {"mean_charges_e": {"Ba": 0.86, "Au": -1.59, "N": -1.86}, "charges_of_unlike_sites_e": {"Ba1": 0.94, "Ba2": 0.78}, "mean_basin_volumes_Å3": {"Ba": 44.5, "Au": 51.3, "N": 23.6}}, "structure": {"cell": {"a": 10.462, "b": 8.579, "c": 11.261}, "sites": [["Ba", "8f", 0, 0.2166, 0.0599], ["Ba", "8g", 0.1901, 0.5417, 0.25], ["Au", "4c", 0, 0.8833, 0.25], ["N", "4c", 0, 0.3668, 0.25]], "relaxed_in": "r²SCAN", "starting_structure": "a calculated one from the Alexandria database"}, "ground_state": {"method": "r²SCAN", "program": "our DFT code", "energy_above_hull_meV_per_atom": 29, "magnetic_order": "none"}, "run_times": {"this_property": ["Our DFT code, r²SCAN single point with Bader charges (12 atoms, 192 k-points): 16 s on 16 vCPUs (AMD EPYC)."]}}